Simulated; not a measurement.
{"formula": "Cs3ScAs2", "space_group": "Ibam", "property": "relaxed structure and formation energy", "method": {"name": "r²SCAN+rVV10", "program": "dft"}, "notes": ["The hull is built from a list of measured and predicted phases of these elements, in the same method. Most of those were relaxed by a learned potential and then loosely by DFT, which in a few left the potential's cell as it was.", "In our tests the cohesive energies of 22 transition metals missed by 0.4 eV per atom on average, and a compound carries its elements' errors in proportion.", "A label such as Cs1 counts that element's sites, in the structure's order.", "Our list of phases has no other structure of this formula, so none was compared."], "caution": "Some of these results are doubtful; see the notes after them.", "values": {"formation_energy_eV_per_atom": -0.873, "energy_above_hull_meV_per_atom": 0, "cohesive_energy_eV_per_atom": 2.98, "band_gap_eV": 0.92, "gap_is_direct": true, "least_direct_gap_eV": 0.92, "density_g_per_cm3": 4.15, "volume_Å3_per_atom": 39.57, "magnetic_order": "none", "dimensions_of_bonding": 3, "is_polar": false, "nearest_neighbours_Å": {"Sc–As": 2.69, "Cs–Cs": 3.56, "Cs–As": 3.59}, "neighbours": {"Cs1": "6 Cs (2 at 3.56 and 4 at 4.09 Å) and 4 As at 3.59 Å", "Cs2": "4 As (1 at 3.69, 1 at 3.70 and 2 at 3.88 Å), 2 Sc at 3.89 Å and 4 Cs (2 at 4.09 and 2 at 4.16 Å) [1 more As at 4.29 Å]", "Sc": "4 As at 2.69 Å and 2 Sc at 3.56 Å [ScAs₄ tetrahedron, angles 97 to 118°]", "As": "2 Sc at 2.69 Å (83° apart) and 6 Cs at 3.59 to 3.88 Å"}, "lowest_mixture_of_other_formulas": [{"formula": "Cs3Sc2As3", "space_group": "P2_1/m", "share_of_atoms": 0.667, "formation_energy_eV_per_atom": -1.04, "structure_is_by_analogy": true}, {"formula": "Cs3As", "space_group": "P6_3cm", "share_of_atoms": 0.333, "formation_energy_eV_per_atom": -0.464, "structure_is_from": "the Materials Project"}], "energy_above_that_mixture_meV_per_atom": -25}, "structure": {"cell": {"a": 8.489, "b": 15.718, "c": 7.117}, "sites": [["Cs", "4a", 0, 0, 0.25], ["Cs", "8j", 0.228, 0.3173, 0], ["Sc", "4b", 0.5, 0, 0.25], ["As", "8j", 0.172, 0.5887, 0]], "relaxed_in": "r²SCAN+rVV10", "before_relaxation": {"source": "a guess, made by putting other elements into a known structure and scaling its cell", "space_group": "Ibam", "cell": {"a": 8.408, "b": 15.833, "c": 7.268}, "sites": [["Cs", "4a", 0, 0, 0.25], ["Cs", "8j", 0.1991, 0.3148, 0], ["Sc", "4b", 0.5, 0, 0.25], ["As", "8j", 0.1925, 0.5987, 0]]}}, "notes_on_the_results": {"notes": ["DFT reaches this structure both by itself and after a learned potential has taken the relaxation's first steps. No distortion of lower symmetry was looked for, except any that an order of spins or orbitals brings, so the crystal may be unstable against one.", "Through its 4 As, Sc shares edges with 2 Sc. That count leaves out Cs.", "The formation energy is relative to bcc Cs, hcp Sc (ferromagnetic in r²SCAN+rVV10, unlike the real metal; the moments lower that metal by about 40 meV per Sc atom) and grey As.", "The relaxed crystal is itself among the listed phases, one from our own calculations.", "No moments survive from a start with parallel spins.", "The band gap is direct, at Γ.", "At its size, the gap in r²SCAN+rVV10 is typically 20 to 40% too narrow, by our tests, and can be under half the real one."], "on_the_method": {"known_error": "On compounds with a large volume per atom in our tests, it missed measured formation enthalpies by 0.06 eV per atom and volumes by 1.7% on average. Its competing phases and elements may have used any of our builds. Put on one zero, their energies agreed within 0.13 meV per atom in nine of ten, but about one magnetic run in fifty ended in another state."}}, "run_times": {"relaxation_and_ground_state": ["The learned potential PET-MAD, first guess at the structure, which DFT may not use (12 atoms): 16 s on 4 vCPUs (AMD EPYC).", "r²SCAN+rVV10 single point, 2 runs (12 atoms, 24 k-points, spin-polarised): 18 to 19 s each on 4 vCPUs (Intel Xeon).", "r²SCAN+rVV10 single point, 2 runs (12 atoms, 128 k-points): 7 to 8 s each on 16 vCPUs.", "r²SCAN+rVV10 relaxation, 3 runs (12 atoms): from 5 s (24 k-points, 2 steps) to 10 s (48 k-points, 6 steps) on 16 vCPUs, summing to 24 s.", "r²SCAN+rVV10 relaxation (12 atoms, 16 k-points, 5 steps): 14 s on 4 vCPUs (AMD EPYC).", "r²SCAN+rVV10 single point with band energies (12 atoms, 48 k-points, bands at 62 k-points): 11 s on 16 vCPUs (AMD EPYC).", "r²SCAN+rVV10 single point with band energies (12 atoms, 48 k-points, bands at 4 k-points): 13 s on 4 vCPUs (AMD EPYC).", "Together these used 19 vCPU-minutes."]}}